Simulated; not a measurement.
{"title": "Selective deposition: MoO₂Cl₂ [dichlorodioxomolybdenum] on a layer of the inhibitor hexyne [3-hexyne] on amorphous MoO₃ with 4.1 OH per nm² (a model of molybdenum's native oxide)", "layer": {"each_molecule_binds_by": "hexyne + H* → C₆H₁₁*", "molecules_in_the_full_cell": 4, "molecules_per_nm2": 2.7, "note": "The layer is taken as given here, whether or not it would form and last at a process's temperature."}, "notation": "A star marks what is bound to the surface, and an inhibitor's group is written as its formula in square brackets.", "series": [{"series": "Selective deposition: MoO₂Cl₂ [dichlorodioxomolybdenum] on a layer of hexyne [3-hexyne] on each surface", "what_changes": "the surface"}, {"series": "Selective deposition: each precursor on a layer of hexyne [3-hexyne] on amorphous MoO₃ with 4.1 OH per nm² (a model of molybdenum's native oxide)", "what_changes": "the precursor"}, {"series": "Selective deposition: MoO₂Cl₂ [dichlorodioxomolybdenum] on a layer of each inhibitor on amorphous MoO₃ with 4.1 OH per nm² (a model of molybdenum's native oxide)", "what_changes": "the inhibitor"}], "method": {"slab": "The slab is a free film of fixed area, which a learned potential quenched from the melt, gave three split water molecules on top, and annealed. r²SCAN+rVV10 then relaxed it, and found no lower form in three anneals of 2 ps from 600 K. Its lower part is held, and its back is bare. Learned potentials proposed the layer's packing. For this record DFT relaxed all but the 43 held atoms of the slab's 169 (Mo₂₄C₂₄H₄₆O₇₅), in a periodic cell of 13.00 by 13.00 Å at 120° (1.46 nm²) that is 30 Å high. Those atoms and that height are the full layer's.", "dft": "Plane-wave PAW DFT, with a cutoff of 540 eV (around which the plane waves fade out), the Γ point alone, Gaussian smearing of 0.01 eV and a dipole correction. Each gas is one molecule in a box, at the same cutoff. Structures were converged on r²SCAN+rVV10's own forces, to 0.05 eV/Å, or at worst 0.1, unless a doubt says otherwise, by our optimiser, in which a learned potential only chooses the next point. Each energy is then a single point with a search for lower electronic states, magnetic ones included. The values in HSE06-D3(BJ), optB88-vdW and rev-vdW-DF2 are such single points on r²SCAN+rVV10's structures, and not those methods' own minima or saddles.", "search": "The structures were proposed by the potential PET-MAD (PET-MAD-S 1.6, learned from r²SCAN without spin), with D3(BJ) added. For binding, the whole precursor was dropped on the layer from up to 32 starts, and the lowest were briefly annealed with the layer. A reaction's own start counts as bound too, unless the potential's way in to it has a hump that would hinder it. A lower start behind such a hump is noted, or listed as a reaction if it binds by over 1.8 eV. Each search's energies count from the lowest, in DFT, of a few forms of the layer alone, among them any lower one that it had itself made. These reactions were searched, unless a note says otherwise: the sort that is fastest on the clean face and up to two others, at the roomiest places that the layer leaves, and the likeliest of a few sorts of attack on the inhibitor. For each, the precursor was lowered into the layer from up to 32 starts, held with its bonds half made, and annealed. The lowest structures were climbed to saddles, or scanned along those bonds. Where the top was low, the precursor was also drawn back out by stages, to look for a higher point on its way in. DFT then converged the best path's top and its products, but didn't follow the path between them. A saddle has a negative curvature in DFT along the reacting bonds, and may have soft unstable motions besides. Where none was reached, the top is a structure that springs held, without the springs' energy, which can lie above or below the true saddle. Where the way in has a top too, the values are for the one whose free energy at 500 K is estimated to be higher, and each rate takes whichever is higher by its own method and temperature. A second learned potential also annealed some of the best structures, and its structure is used where DFT found that clearly lower. A lower pose or path, or another reaction altogether, may exist.", "states": "All of these are r²SCAN+rVV10's, unless a key names another method. An atom's number is its place in the cell, and a bonded neighbour is any atom within about 1.3 times the sum of the covalent radii, which at a saddle can be a mere contact. Energies count from the surface before the step, with any arriving gas far away. Atoms' moments are Hirshfeld's. A slab's gap and edges are those of the whole thin slab at its k-points, surface states and underside included, so they aren't the material's own. The dipole is the whole cell's, and is positive where its positive end is on top. The room above a site is the mean distance to the inhibitors' nearest heavy atom from points 1.5, 3 and 4.5 Å above it, each counted up to 6 Å. Positions are those of the precursor and the atoms that hold it, with the vacuum along +z.", "rates": "Rates are by transition-state theory, from each named method's energies on r²SCAN+rVV10's structures, with a value for each temperature. The spread is the range of the methods' logarithms. rev-vdW-DF2 and optB88-vdW are close kin, so their agreement shows little. Gases are ideal, with their translation, rigid rotation, symmetry number and spin. Calculated vibrations are r²SCAN+rVV10's harmonic ones, of the whole molecule and of the surface's light atoms that it engages. A small imaginary one counts as real, and any under 50 cm⁻¹ is raised to that. Vibrations from the clean face are r²SCAN+rVV10's harmonic ones for the same sort of state without the inhibitor, so they leave out any entropy that crowding takes. Estimated vibrations come from a rule of ours, which turns a gas's rigid motions into soft vibrations and is fitted to calculated ones, so their prefactors are only typical ones. On 919 calculated states, most of them outside that fit, it misses the free energy's thermal part by 12% on average (about 13-fold in a rate at 280 °C), and by far more with bulky ligands, so it's shifted to match a like calculated state where there is one. Every site is taken to cover 0.2 nm², to match the calculated one, to ignore its neighbours and to trap each molecule that strikes it while it's empty. Desorption follows from that by detailed balance. “At once” marks a constant over kT/h, about 10¹³ s⁻¹, where this theory fails and no spread is given. A reaction's rate is how fast an unreacted site is converted for good, if that were its only reaction. A product can fall back until its by-product leaves, or until a further step uses it up, which is assumed to take a second. Only the time that a site spends unreacted is counted, so a rate can exceed that step's. The rate includes the wait for a molecule, so it can't exceed the collisions, and methods that all reach that limit may still differ on the barrier. Tunnelling, other conformers and a weakly bound molecule's free gliding are left out, so the spread isn't the whole error. These are single steps on an ideal face, and not rates of growth."}, "known_errors": ["This method's transition states missed our check against measurements: r²SCAN+rVV10 put 18 of 19, mostly of small molecules on silicon and metals, lower against the gas than experiments do, and was off by 0.38 eV on average (76% of their mean size, or 3.7 decades in a rate at 250 °C), and rev-vdW-DF2 by 0.30 eV (59%). A second check judged r²SCAN+rVV10's mean errors by pass marks that we fixed beforehand. Its measurements are mostly of small molecules, and its desorptions mostly of weakly bound ones, near 200 K. The 55 free-energy barriers to desorption from metals were 22% off, mostly too high, which passes, but is no better than guessing one value for all (rev-vdW-DF2 was 30% off, mostly too low, and misses). Without Au and Ag r²SCAN+rVV10's error is 32%, which would miss. The 31 on bare oxides and graphite were 18% off, which passes (rev-vdW-DF2 was 29% off, and misses). The 20 prefactors of desorption were 1.5 decades off, mostly too high, which only just passes, but is no better than guessing one value for all. The 16 free-energy barriers to a first reaction on metals were 26% off, mostly too low, which misses (rev-vdW-DF2 was 26% off, mostly too low, and misses). The 14 free-energy barriers to a layer's decomposition on metals were 51% off, mostly too high, which misses, and is no better than guessing one value for all (rev-vdW-DF2 was 50% off, and misses). The worst was four times too high, in a perfect layer that left its fragments no free site, and 3 more layers gave no value. The 10 chances that a precursor reacts at a collision were 4.2 decades off, too high in 8, which misses, and is no better than guessing one value for all (rev-vdW-DF2 was 4.0 decades off, too high in 8, and misses). About half of those references are our estimates from the dose that saturates a face, whereas the calculation is for its best site. The 12 chances that H₂ or CH₄ reacts at a collision with a metal were 1.6 decades off, too high in 12, which passes (rev-vdW-DF2 was 1.0 decades off, too high in 10, and passes). The 43 full layers' densities were 27% off, which misses. On metals the outcome was right for 42 of 43 molecules that react on heating, and 18 of 27 that leave whole, which misses. Another 5 of its slowest cases hadn't ended. No rate was checked for a precursor of Mo, Ru or Hf, on a native oxide, or for any precursor on a layer.", "The layer is one packing in a small periodic cell, on an ideal slab, and a missing molecule repeats in every cell. A real layer has a range of gaps, and boundaries and dirt, and can spread aside to make room. A co-reactant can also change it, as by hydrolysing a silane's remaining ligands. So these numbers don't say whether a real film grows. No barrier in a layer has been checked against a measurement.", "Forty cases on layers were searched again, from another seed and with twice the effort. In r²SCAN+rVV10, 76 bound states moved by 0.06 eV on average (5% of the binding), and three were lower by 0.2 to 0.9 eV. 126 reactions' tops moved by 0.15 eV (13% of their mean distance from the gas's level): 12 were lower by 0.2 to 1.3 eV, and 14 higher by 0.2 to 1.0. So the fastest rate at 250 °C moved over a hundredfold on 17 of 75 faces. Both searches share their potentials and their rules for sites, and can miss the same path.", "Outside the rates, energies are electronic ones, extrapolated to no smearing, with no zero-point, thermal or entropy terms and no spin–orbit coupling. They hold for this slab and coverage, and the slab's size wasn't varied for this case.", "These are calculated steps on ideal slabs, and no forecast of whether or where a film grows, even where the methods agree. A rule that we built on such steps called 22 of 50 published cases of selective deposition rightly (44%), where always saying “no selectivity” gets 25."], "doubts": ["This is one patch of 1.5 nm² of one glass, whose sites differ from each other and from other patches'. It has a hollow about 5 Å deep. All of its Mo is Mo(VI), where a real native oxide has lower oxides and the metal beneath it, which can take or give electrons."], "on_the_full_layer": {"doubts": ["Some of these results are doubtful; see the notes after them."], "the_layer_alone": {"room_above_the_roomiest_site_Å": 3.2, "gap_eV": {"r²SCAN+rVV10": 1.07, "HSE06-D3(BJ)": 1.59}, "band_edges_from_the_vacuum_eV": {"r²SCAN+rVV10": {"highest_filled": -5.43, "lowest_empty": -4.36}, "HSE06-D3(BJ)": {"highest_filled": -5.86, "lowest_empty": -4.27}}, "dipole_e_Å": 1.53}, "binding": {"value": {"quantity": "adsorption energy of the whole precursor, which is negative where it binds", "eV": {"r²SCAN+rVV10": -0.73, "HSE06-D3(BJ)": -0.73, "optB88-vdW": -0.78, "rev-vdW-DF2": -0.57}, "agreement": "The slab's 4 methods with dispersion agree on the sign, and span 0.21 eV, or 29% of r²SCAN+rVV10's value."}, "held_by": "bonding of its Mo to the face's O", "shortest_distances_Å": {"its Mo to the face's O": 2.18}, "height_of_its_Mo_above_the_undisturbed_layer's_highest_heavy_atom_Å": -0.7, "bader_charge_of_the_bound_molecule_e": -0.12, "notes": ["HSE06-D3(BJ)'s values are less sure, since the program warned of the bound precursor and the layer alone (dispersion reference change)."]}, "reactions": [{"sort": "exchange of its Cl with the face's O–H", "equation": "O–H* + MoO₂Cl₂ → O–MoO₂Cl* + HCl"}, {"sort": "an attack across the C–O bond that anchors the inhibitor", "equation": "O–[C₆H₁₁]* + MoO₂Cl₂ → O–MoOCl₂(O[C₆H₁₁])*", "outcome": "DFT converged a saddle, which in the learned potential leads from the whole precursor to the products. On the way in between the inhibitors, the potential found no hump that lay above both its own top of the reaction and a level 1.1 eV under the gas.", "values": [{"quantity": "energy of the saddle, from the layer and the gas apart", "eV": {"r²SCAN+rVV10": 0.36, "HSE06-D3(BJ)": 0.49, "optB88-vdW": 0.51, "rev-vdW-DF2": 0.74}, "agreement": "The slab's 4 methods with dispersion agree on the sign, and span 0.38 eV, or 106% of r²SCAN+rVV10's value."}, {"quantity": "barrier, from the bound precursor to the saddle", "eV": {"r²SCAN+rVV10": 1.1, "HSE06-D3(BJ)": 1.21, "optB88-vdW": 1.29, "rev-vdW-DF2": 1.3}, "agreement": "The slab's 4 methods with dispersion span 0.20 eV, or 18% of r²SCAN+rVV10's value."}, {"quantity": "reaction energy with all the products on the surface, from the layer and the gas apart", "eV": {"r²SCAN+rVV10": -0.91, "HSE06-D3(BJ)": -0.95, "optB88-vdW": -0.89, "rev-vdW-DF2": -0.64}, "agreement": "The slab's 4 methods with dispersion agree on the sign, and span 0.31 eV, or 34% of r²SCAN+rVV10's value."}], "notes": ["HSE06-D3(BJ)'s values are less sure, since the program warned of the reaction's top, the products on the surface and the layer alone (dispersion reference change)."], "states": [{"state": "the reaction's top", "energy_eV": 0.36, "lengths_Å": {"C105–O171": 1.85, "Mo170–O14": 3.52, "C105–O14": 1.33}, "height_of_its_Mo_above_the_undisturbed_layer's_highest_heavy_atom_Å": -1.4, "bonded_neighbours_Å": {"O14": "C105 1.33, Mo17 1.90", "C105": "O14 1.33, C106 1.44, C104 1.50", "Mo170": "O172 1.67, O171 1.78, O3 1.94, Cl174 2.34, Cl173 2.37", "O171": "Mo170 1.78"}, "bader_charges_e": {"O14": -1.16, "C105": 0.8, "Mo170": 2.58, "O171": -0.85}, "moments_muB": {"cell": 0.0, "Mo45": -0.55, "C106": 0.49, "Mo13": -0.11}, "gap_eV": {"r²SCAN+rVV10": 0.63, "HSE06-D3(BJ)": 1.3}, "dipole_e_Å": 0.84}, {"state": "the products on the surface", "energy_eV": -0.91, "lengths_Å": {"C105–O171": 1.33, "Mo170–O14": 2.42, "C105–O14": 3.27}, "height_of_its_Mo_above_the_undisturbed_layer's_highest_heavy_atom_Å": -2.3, "other_changes_among_the_surface's_own_bonds": "O26–Mo41 parted", "bonded_neighbours_Å": {"O14": "Mo17 1.72, Mo170 2.42", "C105": "O171 1.33, C106 1.36, C104 1.49", "Mo170": "O172 1.66, O171 1.86, O3 2.00, O14 2.42, Cl174 2.31, Cl173 2.34", "O171": "C105 1.33, Mo170 1.86"}, "bader_charges_e": {"O14": -0.9, "C105": 0.55, "Mo170": 2.57, "O171": -1.11}, "gap_eV": {"r²SCAN+rVV10": 0.84, "HSE06-D3(BJ)": 1.5}, "dipole_e_Å": 1.15}]}], "not_searched": ["The clean face's reaction O–H* + MoO₂Cl₂ → O–MoOCl₂(OH)* wasn't searched here.", "The clean face's reaction MoO₂Cl₂ → MoO₂Cl* + Cl* wasn't searched here."], "rates": {"celsius": [250, 400, 550], "gas_pressure_Pa": 10, "log10_collisions_with_a_site_per_second": [4.2, 4.2, 4.1], "the_whole_molecule": {"vibrations": "estimated", "entropy_of_adsorption_J_per_mol_K_at_400_C_and_1_bar": -194, "desorption": {"log10_prefactor_per_second_at_400_C": 18.1, "arrhenius_activation_energy_eV_at_400_C": {"r²SCAN+rVV10": 0.67, "optB88-vdW": 0.72, "HSE06-D3(BJ)": 0.67}, "log10_rate_constant_per_second": {"r²SCAN+rVV10": [11.6, 13.0, "at once"], "rev-vdW-DF2": ["at once", "at once", "at once"], "optB88-vdW": [11.1, 12.7, "at once"], "HSE06-D3(BJ)": [11.6, 13.1, "at once"]}}, "log10_share_of_sites_taken_if_it_did_not_react": {"r²SCAN+rVV10": [-7.3, -8.9, -9.8], "rev-vdW-DF2": [-9.0, -10.1, -10.8], "optB88-vdW": [-6.9, -8.5, -9.5], "HSE06-D3(BJ)": [-7.4, -8.9, -9.9], "spread": [2.1, 1.6, 1.3]}}, "reactions": [{"equation": "O–H* + MoO₂Cl₂ → O–MoO₂Cl* + HCl"}, {"equation": "O–[C₆H₁₁]* + MoO₂Cl₂ → O–MoOCl₂(O[C₆H₁₁])*, where the inhibitor's group is in square brackets", "note": "By r²SCAN+rVV10 at 250 °C its product mostly falls back, so its rate rests on the assumed further step, and would be higher if that is quicker.", "vibrations": "calculated and estimated", "over_its_transition_state_from_the_bound_molecule": {"log10_prefactor_per_second_at_400_C": 13.2, "log10_rate_constant_per_second": {"r²SCAN+rVV10": [2.1, 4.6, 6.2], "rev-vdW-DF2": [0.1, 3.0, 4.9], "optB88-vdW": [0.2, 3.1, 5.0], "HSE06-D3(BJ)": [1.0, 3.7, 5.5], "spread": [2.0, 1.6, 1.3]}}, "log10_rate_per_site_per_second_if_it_were_the_only_reaction": {"r²SCAN+rVV10": [-5.8, -7.6, -8.8], "rev-vdW-DF2": [-8.9, -9.6, -10.4], "optB88-vdW": [-6.7, -7.7, -8.8], "HSE06-D3(BJ)": [-6.4, -7.2, -8.5], "spread": [3.1, 2.4, 1.9]}}]}, "notes_on_the_results": {"doubts": ["D3's coefficients for Mo switch near these structures, by a step of about 0.17 eV for each such atom, so HSE06-D3(BJ)'s values are less sure."]}}, "on_the_layer_with_one_molecule_missing": {"doubts": ["Some of these results are doubtful; see the notes after them."], "the_layer_alone": {"room_above_the_roomiest_site_Å": 4.0, "gap_eV": {"r²SCAN+rVV10": 1.03, "HSE06-D3(BJ)": 1.72}, "band_edges_from_the_vacuum_eV": {"r²SCAN+rVV10": {"highest_filled": -5.67, "lowest_empty": -4.65}, "HSE06-D3(BJ)": {"highest_filled": -6.19, "lowest_empty": -4.47}}, "dipole_e_Å": 1.25}, "binding": {"value": {"quantity": "adsorption energy of the whole precursor, which is negative where it binds", "eV": {"r²SCAN+rVV10": -0.72, "HSE06-D3(BJ)": -0.78, "optB88-vdW": -0.77, "rev-vdW-DF2": -0.56}, "agreement": "The slab's 4 methods with dispersion agree on the sign, and span 0.22 eV, or 31% of r²SCAN+rVV10's value."}, "held_by": "bonding of its Mo to the face's O", "shortest_distances_Å": {"its Mo to the face's O": 2.16}, "height_of_its_Mo_above_the_undisturbed_layer's_highest_heavy_atom_Å": 0.4, "bader_charge_of_the_bound_molecule_e": -0.08, "notes": ["HSE06-D3(BJ)'s values are less sure, since the program warned of the bound precursor and the layer alone (dispersion reference change)."]}, "reactions": [{"sort": "exchange of its Cl with the face's O–H", "equation": "O–H* + MoO₂Cl₂ → O–MoO₂Cl* + HCl"}, {"sort": "an attack across the C–O bond that anchors the inhibitor", "equation": "O–[C₆H₁₁]* + MoO₂Cl₂ → O–MoO₂Cl* + [C₆H₁₁]Cl", "outcome": "DFT converged a saddle. On the way in between the inhibitors, the potential found no hump that lay above both its own top of the reaction and a level 1.1 eV under the gas.", "doubts": ["Some of these results are doubtful; see the notes after them."], "values": [{"quantity": "energy of the saddle, from the layer and the gas apart", "eV": {"r²SCAN+rVV10": 1.29, "HSE06-D3(BJ)": 1.45, "optB88-vdW": 1.29, "rev-vdW-DF2": 1.49}, "agreement": "The slab's 4 methods with dispersion agree on the sign, and span 0.20 eV, or 16% of r²SCAN+rVV10's value."}, {"quantity": "barrier, from the bound precursor to the saddle", "eV": {"r²SCAN+rVV10": 2.01, "HSE06-D3(BJ)": 2.24, "optB88-vdW": 2.06, "rev-vdW-DF2": 2.05}, "agreement": "The slab's 4 methods with dispersion span 0.23 eV, or 11% of r²SCAN+rVV10's value."}, {"quantity": "reaction energy with all the products on the surface, from the layer and the gas apart", "eV": {"r²SCAN+rVV10": -0.3, "HSE06-D3(BJ)": -0.33, "optB88-vdW": -0.36, "rev-vdW-DF2": -0.16}, "agreement": "The slab's 4 methods with dispersion agree on the sign, and span 0.20 eV, or 67% of r²SCAN+rVV10's value."}, {"quantity": "reaction energy with its last product in the gas, from the layer and the gas apart", "eV": {"r²SCAN+rVV10": 0.17, "HSE06-D3(BJ)": 0.13, "optB88-vdW": 0.32, "rev-vdW-DF2": 0.26}, "agreement": "The slab's 4 methods with dispersion agree on the sign, and span 0.19 eV, or 112% of r²SCAN+rVV10's value."}], "notes": ["HSE06-D3(BJ)'s values are less sure, since the program warned of the reaction's top, the products on the surface, the surface without what leaves and the layer alone (dispersion reference change)."], "states": [{"state": "the reaction's top", "energy_eV": 1.29, "lengths_Å": {"C140–Cl157": 1.76, "Mo154–O97": 2.29, "C140–O97": 1.9, "Mo154–Cl157": 3.0}, "height_of_its_Mo_above_the_undisturbed_layer's_highest_heavy_atom_Å": -0.2, "bonded_neighbours_Å": {"O97": "Mo73 1.84, Mo154 2.29", "C140": "C141 1.45, C139 1.48, Cl157 1.76", "Mo154": "O156 1.68, O155 1.69, O97 2.29, C141 2.24, Cl158 2.31", "Cl157": "C140 1.76"}, "bader_charges_e": {"O97": -1.0, "C140": 0.19, "Mo154": 2.42, "Cl157": -0.2}, "gap_eV": {"r²SCAN+rVV10": 0.8, "HSE06-D3(BJ)": 1.51}, "dipole_e_Å": 0.79}, {"state": "the products on the surface", "energy_eV": -0.3, "lengths_Å": {"C140–Cl157": 1.76, "Mo154–O97": 1.92, "C140–O97": 5.97, "Mo154–Cl157": 6.65}, "height_of_its_Mo_above_the_undisturbed_layer's_highest_heavy_atom_Å": -1.5, "bonded_neighbours_Å": {"O97": "Mo73 1.84, Mo154 1.92", "C140": "C141 1.33, C139 1.49, Cl157 1.76", "Mo154": "O155 1.68, O156 1.68, O97 1.92, O23 2.47, Cl158 2.27", "Cl157": "C140 1.76"}, "bader_charges_e": {"O97": -1.04, "C140": 0.03, "Mo154": 2.6, "Cl157": -0.29}, "gap_eV": {"r²SCAN+rVV10": 0.29, "HSE06-D3(BJ)": 0.97}, "dipole_e_Å": 0.59}, {"state": "the surface without what leaves", "energy_eV": 0.17, "lengths_Å": {"Mo154–O97": 1.93}, "height_of_its_Mo_above_the_undisturbed_layer's_highest_heavy_atom_Å": -1.5, "bonded_neighbours_Å": {"O97": "Mo73 1.82, Mo154 1.93", "Mo154": "O155 1.68, O156 1.68, O97 1.93, O23 2.33, Cl158 2.30"}, "bader_charges_e": {"O97": -1.03, "Mo154": 2.61}, "gap_eV": {"r²SCAN+rVV10": 0.69, "HSE06-D3(BJ)": 1.39}, "dipole_e_Å": 0.61}], "notes_on_the_results": {"doubts": ["Its saddle wasn't followed down to the reactants and the products."]}}], "not_searched": ["The clean face's reaction O–H* + MoO₂Cl₂ → O–MoOCl₂(OH)* wasn't searched here.", "The clean face's reaction MoO₂Cl₂ → MoO₂Cl* + Cl* wasn't searched here."], "rates": {"celsius": [250, 400, 550], "gas_pressure_Pa": 10, "log10_collisions_with_a_site_per_second": [4.2, 4.2, 4.1], "the_whole_molecule": {"vibrations": "estimated", "entropy_of_adsorption_J_per_mol_K_at_400_C_and_1_bar": -195, "desorption": {"log10_prefactor_per_second_at_400_C": 18.1, "arrhenius_activation_energy_eV_at_400_C": {"r²SCAN+rVV10": 0.69, "optB88-vdW": 0.74, "HSE06-D3(BJ)": 0.75}, "log10_rate_constant_per_second": {"r²SCAN+rVV10": [11.4, 12.9, "at once"], "rev-vdW-DF2": [13.0, "at once", "at once"], "optB88-vdW": [11.0, 12.6, "at once"], "HSE06-D3(BJ)": [10.8, 12.5, "at once"], "spread": [2.2, null, null]}}, "log10_share_of_sites_taken_if_it_did_not_react": {"r²SCAN+rVV10": [-7.2, -8.8, -9.7], "rev-vdW-DF2": [-8.8, -10.0, -10.7], "optB88-vdW": [-6.8, -8.4, -9.5], "HSE06-D3(BJ)": [-6.6, -8.3, -9.4], "spread": [2.2, 1.7, 1.3]}}, "reactions": [{"equation": "O–H* + MoO₂Cl₂ → O–MoO₂Cl* + HCl"}, {"equation": "O–[C₆H₁₁]* + MoO₂Cl₂ → O–MoO₂Cl* + [C₆H₁₁]Cl, where the inhibitor's group is in square brackets", "vibrations": "estimated", "over_its_transition_state_from_the_bound_molecule": {"log10_prefactor_per_second_at_400_C": 13.2, "log10_rate_constant_per_second": {"r²SCAN+rVV10": [-6.7, -2.3, 0.6], "rev-vdW-DF2": [-7.1, -2.6, 0.3], "optB88-vdW": [-7.2, -2.7, 0.2], "HSE06-D3(BJ)": [-8.9, -3.9, -0.8], "spread": [2.2, 1.6, 1.4]}}, "log10_rate_per_site_per_second_if_it_were_the_only_reaction": {"r²SCAN+rVV10": [-13.9, -11.0, -9.2], "rev-vdW-DF2": [-15.8, -12.5, -10.4], "optB88-vdW": [-14.0, -11.1, -9.2], "HSE06-D3(BJ)": [-15.5, -12.3, -10.2], "spread": [1.9, 1.5, 1.2]}}]}, "notes_on_the_results": {"doubts": ["D3's coefficients for Mo switch near these structures, by a step of about 0.17 eV for each such atom, so HSE06-D3(BJ)'s values are less sure."]}}, "run_times": ["annealing of the layer with the learned potential PET-MAD and D3(BJ), 2 runs (153 to 169 atoms): 882 to 1,121 s each on 16 vCPUs (AMD EPYC).", "search for the precursor's poses on the layer with the learned potential PET-MAD and D3(BJ), 2 runs (158 to 174 atoms): 865 to 936 s each on 16 vCPUs (AMD EPYC).", "search for the precursor's reaction in the layer with the learned potential PET-MAD and D3(BJ), 4 runs (158 to 174 atoms): 3,394 to 4,137 s each on 16 vCPUs (AMD EPYC).", "r²SCAN+rVV10 relaxation of a molecule in the DFT code, with the learned potential PET-MAD choosing the steps, 3 runs (2 to 18 atoms): 15 to 29 s each on 8 vCPUs (AMD EPYC).", "r²SCAN+rVV10 single point of a molecule in the DFT code, with a search for lower electronic states, 3 runs (2 to 18 atoms): 16 to 63 s each on 8 vCPUs (AMD EPYC).", "r²SCAN+rVV10 relaxation, with the learned potential PET-MAD choosing the steps, 21 runs (140 to 174 atoms): 30 to 1,108 s each on 16 vCPUs (AMD EPYC, Intel Xeon).", "anneals by molecular dynamics, and relaxations with a learned potential, and not DFT, 7 runs (158 to 174 atoms): 157 to 204 s each on one shared H100.", "r²SCAN+rVV10 single point, with a search for lower electronic states, 14 runs (140 to 174 atoms): 195 to 957 s each on 16 vCPUs (AMD EPYC, Intel Xeon).", "r²SCAN+rVV10 held relaxation, with the learned potential PET-MAD choosing the steps, 3 runs (158 to 174 atoms): 103 to 782 s each on 16 vCPUs (AMD EPYC, Intel Xeon).", "r²SCAN+rVV10 search for a saddle in the DFT code, with the learned potential PET-MAD choosing the steps, 5 runs (158 to 174 atoms): 567 to 2,289 s each on 16 vCPUs (AMD EPYC, Intel Xeon).", "rev-vdW-DF2 single point, with a search for lower electronic states, 2 runs (153 to 169 atoms): 61 to 116 s each on 16 vCPUs (AMD EPYC).", "optB88-vdW single point, with a search for lower electronic states, 2 runs (153 to 169 atoms): 76 to 199 s each on 16 vCPUs (AMD EPYC, Intel Xeon).", "HSE06-D3(BJ) single point, with a search for lower electronic states, 2 runs (153 to 169 atoms): 492 to 940 s each on 16 vCPUs (AMD EPYC, Intel Xeon).", "rev-vdW-DF2 single point of a molecule in the DFT code, with a search for lower electronic states, 3 runs (2 to 18 atoms): 15 to 23 s each on 8 vCPUs (AMD EPYC).", "optB88-vdW single point of a molecule in the DFT code, with a search for lower electronic states, 3 runs (2 to 18 atoms): 11 to 24 s each on 8 vCPUs (AMD EPYC).", "HSE06-D3(BJ) single point of a molecule in the DFT code, with a search for lower electronic states, 2 runs (2 to 5 atoms): 14 to 23 s each on 8 vCPUs (AMD EPYC).", "rev-vdW-DF2 single points on 5 structures in the DFT code, with a search for lower electronic states (174 atoms): 622 s on 16 vCPUs (AMD EPYC).", "optB88-vdW single points on 5 structures in the DFT code, with a search for lower electronic states (174 atoms): 711 s on 16 vCPUs (Intel Xeon).", "HSE06-D3(BJ) single points on 5 structures in the DFT code, with a search for lower electronic states (174 atoms): 4,180 s on 16 vCPUs (AMD EPYC).", "r²SCAN+rVV10 force constants by finite differences in the DFT code, 2 runs (169 to 174 atoms): 346 to 1,337 s each on 16 vCPUs (AMD EPYC).", "r²SCAN+rVV10 force constants by finite differences in the DFT code (5 atoms): 143 s on 8 vCPUs (AMD EPYC).", "HSE06-D3(BJ) single point of a molecule in the DFT code, with a search for lower electronic states (18 atoms): 63 s on 16 vCPUs (Intel Xeon).", "rev-vdW-DF2 single points on 6 structures in the DFT code, with a search for lower electronic states (158 atoms): 1,112 s on 16 vCPUs (Intel Xeon).", "optB88-vdW single points on 6 structures in the DFT code, with a search for lower electronic states (158 atoms): 1,025 s on 16 vCPUs (Intel Xeon).", "HSE06-D3(BJ) single points on 6 structures in the DFT code, with a search for lower electronic states (158 atoms): 2,781 s on 16 vCPUs (AMD EPYC)."]}